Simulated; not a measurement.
{"step": "HfCpNCl2* + H* → HfCpNCl* + HCl*", "abbreviations": {"Cp": "cyclopentadienyl, C5H5"}, "face": "HfN(100)", "about": "Part of a network of reactions for the thermal atomic layer deposition of HfN on itself. The slab was cut from the crystal at rev-vdW-DF2's lattice (a = 4.529 Å), and is 6.9 Å thick, with its lowest 50% of atoms held and Hf and N outermost. In rev-vdW-DF2 it had the lowest surface energy of 6 endings with the film's own formula, of 6 low-index faces that aren't polar, each in its smallest cell. In rev-vdW-DF2's tests of this slab with Cl, CO and an adatom, a finer k-mesh than the energies' moved an energy of adsorption by up to 0.02 eV (1.1%), a wider cell (where the site was the same) by 0.01 eV (0.6%), and more held layers by 0.07 eV (3.0%), where the percentages are of those energies' mean size. Its low work function can bring the program's warning of density in the vacuum, but 7.5 Å more vacuum moved the energies of NH₃, NH₂ and Br by at most 0.001 eV (0.1% of their binding). Vibrations are taken on a rigid slab, so by the reduced mass the stretch of a bond to one of its N, other than H's, can be a quarter or more too low.", "method": "Plane-wave PAW DFT in our DFT code. rev-vdW-DF2 made the structures and vibrations, from starts that learned potentials proposed, and r²SCAN+rVV10, optB88-vdW and RPBE are single points on those structures. optB88-vdW is close kin to rev-vdW-DF2, so their agreement shows little, and RPBE has no dispersion, so it binds large fragments too weakly. A star marks what is adsorbed. Each fragment is alone in its cell on a clean face, where a film that grows is crowded and rough. Energies are electronic, with no zero-point energy unless they say so. The slab is Hf40N40, with its lowest 40 atoms held, in a cell of 1.03 nm² by 27.5 Å, with a dipole correction. Its k-mesh is 2×2 shifted for structures and 3×3 for energies, which are extrapolated from a Gaussian smearing of 0.2 eV. Each energy had a search for lower electronic states. rev-vdW-DF2's also tested for a magnet, and the other methods have spin only where it found one. Wavenumbers are with the slab held still, so by the reduced mass the stretch of a bond to one of its atoms is too low, by up to about half where that atom is much the lighter. Reactants and products are each at their lowest found, and apart, from runs that aren't among those timed here. Atoms count as bonded within 1.22 times the sum of their covalent radii plus 0.1 Å, and hollows of different stacking aren't told apart.", "search": "The learned potential PET-MAD began 36 scans and 80 guesses with the bonds half made, and refined the lowest, which it also tried at 24 other places. Another learned potential climbed from 32 copies of the lowest tops. DFT tried 1 of the lowest paths, and a lower one may exist. Moves between sites and conformers are taken to be faster than the step. One calculator jumped between all these structures, which is the likely cause of any warning on its trajectory's energy.", "known_errors": ["Against 15 barriers of small molecules on Ru, Rh, Ir and NiAl, derived from measurements (three are those of functionals that match molecular beams, one of them RPBE), the mean absolute error was 0.41 eV (46% of the mean size) in rev-vdW-DF2, 0.50 (55%) in r²SCAN+rVV10, 0.35 (39%) in optB88-vdW and 0.16 (18%) in RPBE. On average rev-vdW-DF2 put the 7 from the gas 0.56 eV (77%) too low, the 5 splittings on the surface 0.29 eV (31%) too low and the 3 recombinations 0.28 eV (22%) too high. In rev-vdW-DF2, 29 differences between them of over 0.2 eV (0.87 on average) were 58% off, and 86% had the right sign. So rev-vdW-DF2 missed our pass mark (0.2 eV and 25%, with differences under 50% off and 85% right in sign). RPBE met it. Trends between faces are barely tested. No measured case had a halogen, a precursor or a large ligand, or was on Mo or a silicide.", "In all 26 whole reactions that were checked against tabulated enthalpies (of metal halides, carbonyls and RuO₄), all four methods put the way from the gaseous precursor to the film too far uphill, by a mean 1.6 to 1.9 eV a molecule (47% to 57% of the mean size). Their spread doesn't show this error, and how it's shared among the steps is unknown.", "A random 162 steps were searched again on PET-MAD alone, about three times as hard and from another seed. In rev-vdW-DF2 its top was over 0.1 eV lower (about 14% of a typical barrier) in 24, and that much higher in 11. Only 10 of the lower ones were converged saddles that lead to the products, and those were at most 0.5 eV lower.", "As a test of the program alone, VASP made r²SCAN+rVV10 single points on the same structures for 1099 steps of smaller fragments without spin. Its barriers differed from our DFT code's by a mean 0.004 eV (0.6% of their mean size), and by at most 0.03."], "outcome": "On the lowest proposed path DFT couldn't converge this step's saddle, so the barrier is only an estimate, which may be too high or too low. The top is no stationary point: DFT relaxed it with its reacting coordinates held where PET-MAD's path was highest, and with springs on any other bond within the adsorbate that was about to part. ", "in_rev-vdW-DF2": {"apart": {"HfCpNCl2*": "Hf to 4 Hf and 1 N; C to 1 Hf; Cl to 1 Hf (×2); N to 1 Hf", "H*": "H to 1 Hf", "HfCpNCl*": "Hf to 4 Hf and 1 N; Cl to 1 Hf; N to 1 Hf"}, "at_the_top": {"bonds_to_the_slab_Å": {"Hf1–N(s)": [2.35], "Hf1–Hf(s)": [3.06, 3.36, 3.44, 3.52], "Cl12–Hf(s)": [2.59], "Cl13–Hf(s)": [2.71, 3.13], "N14–Hf(s)": [1.95], "H15–N(s)": [1.11]}, "own_bonds_Å": {"Hf1–C2": 2.51, "Hf1–C4": 2.53, "C2–C4": 1.43, "Hf1–C6": 2.55, "C4–C6": 1.42, "Hf1–C8": 2.53, "C6–C8": 1.42, "Hf1–C10": 2.53, "C2–C10": 1.42, "C8–C10": 1.42, "Hf1–Cl12": 2.53, "Hf1–N14": 1.91}, "bader_charge_e": -1.03, "bader_charges_e": {"Hf1": 1.88, "C2": -0.17, "C4": -0.18, "C6": -0.15, "C8": -0.16, "C10": -0.11, "Cl12": -0.7, "Cl13": -0.69, "N14": -1.39}, "work_function_eV": {"clean": 2.87, "with_it": 3.93}, "d_band_centre_of_the_bonded_atoms_when_clean_eV": 1.45, "largest_move_of_a_slab_atom_Å": 0.35, "wavenumbers_cm-1": "55i 43 62 74 78 86 108 115 119 209 220 247 258 264 277 279 600 604 623 736 760 772 787 808 832 833 858 883 953 1003 1006 1049 1057 1120 1244 1348 1355 1419 1425 2022 3123 3133 3143 3156 3162"}}, "notes": ["HCl* has no energy, as it relaxed to Cl* + H*."], "doubts": ["Some of these results are doubtful; see the notes after them."], "notes_on_the_results": {"doubts": ["No minimum was found for HCl on this face, so the barrier leaves out the products. With HCl as a gas they lie 2.62 eV above the reactants in rev-vdW-DF2, and 0.64 eV above this top, so freeing it takes at least that much more."]}, "run_times": ["a search for a fragment's poses with the learned potential PET-MAD (94 atoms): 858 s on 16 vCPUs (Intel Xeon).", "a search for a step's saddles with the learned potential PET-MAD (95 atoms): 4,878 s on 16 vCPUs (AMD EPYC).", "rev-vdW-DF2 search for a saddle and its ends in our DFT code, with the learned potential PET-MAD choosing the steps, 2 runs (95 atoms): 1,438 to 3,851 s each on 16 vCPUs (AMD EPYC, Intel Xeon).", "rev-vdW-DF2 relaxation of a slab in our DFT code (80 atoms): 41 s on 16 vCPUs (AMD EPYC).", "rev-vdW-DF2 single point on a slab in our DFT code, with a search for lower electronic states, 3 runs (80 to 95 atoms): 36 to 578 s each on 16 vCPUs (AMD EPYC).", "r²SCAN+rVV10 single point on a slab in our DFT code, with a search for lower electronic states, 2 runs (80 to 95 atoms): 328 to 337 s each on 16 vCPUs (AMD EPYC, Intel Xeon).", "optB88-vdW single point on a slab in our DFT code, with a search for lower electronic states, 2 runs (80 to 95 atoms): 99 to 116 s each on 16 vCPUs (Intel Xeon).", "RPBE single point on a slab in our DFT code, with a search for lower electronic states, 2 runs (80 to 95 atoms): 116 to 117 s each on 16 vCPUs (Intel Xeon).", "searches for saddles and their ends with a learned potential, and not DFT (95 atoms): 25 s on one shared H100.", "rev-vdW-DF2 force constants of an adsorbate by finite differences in our DFT code, 3 runs (95 atoms): 757 to 1,002 s each on 16 vCPUs (AMD EPYC, Intel Xeon)."]}